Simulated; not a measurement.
{"formula": "SrAuGa2Ge", "space_group": "Imm2", "property": "Bader charges", "method": {"name": "r²SCAN, with Bader's analysis of the density", "program": "our DFT code", "known_error": "In our tests on over 100 crystals, our DFT code's and VASP's mean charges of an element differed by 0.01 e in the median, and by about 0.3 e at most, in perchlorates, where our DFT code's match a calculation with all the electrons."}, "notes": ["Sites are numbered by element in the order of the structure's list, and are given only where an element's atoms differ by 0.05 e or more.", "A Bader charge is not an oxidation state: in a salt it's usually smaller, and in an alloy it also counts how the atoms share the space.", "Our own script averages the atoms' charges, and gives any maximum of the density on a bond between two like atoms of a non-metal or metalloid to those atoms.", "Electrons between the atoms, as in an electride, count as an atom's unless the density has a maximum there.", "The values leave out spin–orbit coupling."], "values": {"mean_charges_e": {"Sr": 1.42, "Au": -1.13, "Ga": -0.02, "Ge": -0.26}, "charges_of_unlike_sites_e": {"Ga1": -0.09, "Ga2": 0.06}, "mean_basin_volumes_Å3": {"Sr": 19.1, "Au": 27.3, "Ga": 19.4, "Ge": 21.8}}, "structure": {"cell": {"a": 4.42, "b": 4.508, "c": 10.748}, "sites": [["Sr", "2a", 0, 0, 0], ["Au", "2a", 0, 0, 0.3772], ["Ga", "2a", 0, 0, 0.6136], ["Ga", "2b", 0, 0.5, 0.7475], ["Ge", "2b", 0, 0.5, 0.249]], "relaxed_in": "r²SCAN", "starting_structure": "a calculated one from the Alexandria database"}, "ground_state": {"method": "r²SCAN", "program": "our DFT code", "energy_above_hull_meV_per_atom": 25, "magnetic_order": "none"}, "run_times": {"this_property": ["Our DFT code, r²SCAN single point with Bader charges (5 atoms, 864 k-points): 38 s on 4 vCPUs (AMD EPYC)."]}}